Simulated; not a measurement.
{"formula": "Sr2CaRuO6", "space_group": "I4/m", "property": "phonon spectrum", "method": {"name": "harmonic phonons by finite displacements in r²SCAN", "program": "Our DFT code for the forces and phonopy 4.13 for the interpolation, with our own scripts for the force constants and sums", "known_error": "In our tests of r²SCAN, 11 of 136 crystals with a measured structure had an imaginary mode, and in 7 crystals whose lowest mode was at 20i to 73i cm⁻¹, VASP's lay within 9 cm⁻¹ of it."}, "notes": ["The force constants are from frozen waves at 4 distinct wavevectors, on a superlattice that is at least 11 Å across. The softest waves were calculated again with more k-points.", "The electrons are smeared by 0.15 eV, which weakens any anomaly that comes from the Fermi surface.", "The zone's boundary is listed only where a wave doubles the cell.", "The k-points can move a metal's low modes far: in our tests a denser mesh raised one by half in one metal, and made a large imaginary one real in another.", "The spectrum is that of this magnetic state, and weak moments that the real metal lacks could hide an instability.", "The dispersion's lines are in the reciprocal axes of the conventional cell, and run from Γ up to the wave that doubles the primitive cell. A point with * is interpolated, which is least sure for the lowest branches, and can make a real mode imaginary. A mode with * that lies below the lowest calculated one may be the interpolation's own error.", "A negative frequency is an imaginary one.", "Wavevectors q are in the reciprocal axes of the conventional cell.", "The remaining notes are on the crystal's structure and ground state.", "Without a U, r²SCAN can turn an insulating oxide or halide with moments into a metal.", "r²SCAN can give a metal moments that are too large, or that the real one lacks, and can choose the wrong order."], "caution": "Some of these results are doubtful; see the notes after them.", "structure": {"cell": {"a": 5.668, "c": 8.423}, "sites": [["Sr", "4d", 0, 0.5, 0.25], ["Ca", "2a", 0, 0, 0], ["Ru", "2b", 0, 0, 0.5], ["O", "4e", 0, 0, 0.2678], ["O", "8h", 0.2075, 0.3388, 0]], "relaxed_in": "r²SCAN", "starting_structure": "a calculated one from the Open Quantum Materials Database"}, "values": {"has_imaginary_modes": true, "most_imaginary_frequency_cm-1": -18, "most_imaginary_at": "Γ", "highest_frequency_cm-1": 752, "optical_frequencies_at_gamma_cm-1": [-18, -18, 112, 112, 141, 146, 146, 175, 232, 232, 241, 282, 287, 287, 295, 366, 366, 377, 385, 385, 443, 534, 555, 564, 588, 588, 752], "frequencies_at_zone_boundary_cm-1": {"q = (1/2, 1/2, 0)": [49, 68, 88, 93, 103, 108, 112, 140, 140, 142, 200, 203, 230, 265, 271, 290, 296, 313, 351, 403, 404, 409, 421, 444, 524, 562, 608, 616, 631, 677], "q = (1/2, 0, 1/2)": [53, 65, 73, 88, 93, 97, 139, 148, 164, 164, 187, 191, 248, 268, 273, 282, 300, 302, 356, 365, 382, 384, 430, 435, 542, 554, 558, 593, 637, 729], "q = (0, 0, 1)": [68, 68, 68, 68, 101, 121, 121, 128, 161, 189, 189, 208, 208, 233, 267, 292, 300, 300, 350, 350, 390, 390, 454, 459, 568, 571, 580, 587, 587, 691]}, "dispersion_cm-1": {"(ζ, 0, 0)": {"ζ = 0": [-18, -18, 0, 0, 0, 112, 112, 141, 146, 146, 175, 232, 232, 241, 282, 287, 287, 295, 366, 366, 377, 385, 385, 443, 534, 555, 564, 588, 588, 752], "ζ = 1/2*": [61, 78, 83, 89, 92, 99, 138, 139, 144, 156, 175, 198, 249, 270, 276, 292, 292, 304, 357, 357, 369, 403, 435, 437, 540, 554, 572, 593, 626, 727], "ζ = 1": [68, 68, 68, 68, 101, 121, 121, 128, 161, 189, 189, 208, 208, 233, 267, 292, 300, 300, 350, 350, 390, 390, 454, 459, 568, 571, 580, 587, 587, 691]}, "(ζ, ζ, 0)": {"ζ = 0": [-18, -18, 0, 0, 0, 112, 112, 141, 146, 146, 175, 232, 232, 241, 282, 287, 287, 295, 366, 366, 377, 385, 385, 443, 534, 555, 564, 588, 588, 752], "ζ = 1/4*": [18, 62, 69, 90, 94, 109, 121, 129, 149, 152, 174, 186, 250, 268, 278, 291, 291, 299, 356, 365, 398, 402, 404, 436, 533, 566, 567, 599, 605, 736], "ζ = 1/2": [49, 68, 88, 93, 103, 108, 112, 140, 140, 142, 200, 203, 230, 265, 271, 290, 296, 313, 351, 403, 404, 409, 421, 444, 524, 562, 608, 616, 631, 677]}, "(0, 0, ζ)": {"ζ = 0": [-18, -18, 0, 0, 0, 112, 112, 141, 146, 146, 175, 232, 232, 241, 282, 287, 287, 295, 366, 366, 377, 385, 385, 443, 534, 555, 564, 588, 588, 752], "ζ = 1/6*": [-24, -24, 40, 40, 41, 112, 112, 138, 145, 145, 175, 232, 232, 241, 283, 288, 288, 294, 364, 364, 379, 386, 386, 444, 535, 556, 565, 588, 588, 750], "ζ = 1/2*": [37, 37, 78, 78, 105, 116, 116, 122, 148, 148, 180, 230, 230, 238, 270, 292, 293, 293, 356, 356, 390, 390, 408, 452, 545, 561, 570, 588, 588, 731], "ζ = 1": [68, 68, 68, 68, 101, 121, 121, 128, 161, 189, 189, 208, 208, 233, 267, 292, 300, 300, 350, 350, 390, 390, 454, 459, 568, 571, 580, 587, 587, 691]}}, "density_of_states": {"bin_width_cm-1": 40, "percent_of_modes": [1, 9, 12, 10, 7, 4, 8, 10, 3, 9, 5, 3, 0, 6, 6, 5, 0, 2, 2], "percent_imaginary": 0.1}, "mean_frequency_cm-1": null, "zero_point_energy_meV_per_atom": null, "vibrational_entropy_J_per_K_mol_atoms": null, "isochoric_heat_capacity_J_per_K_mol_atoms": null}, "ground_state": {"method": "r²SCAN", "program": "our DFT code", "energy_above_hull_meV_per_atom": 7, "magnetic_order": "antiferromagnetic", "kind_of_order_is_decided_in_this_method": false}, "notes_on_the_results": {"notes": ["There are imaginary modes at 1 of the 4 wavevectors that were calculated. The lowest calculated mode is 18i cm⁻¹ at Γ. It has 68% of its kinetic energy on O and 32% on Sr. O moves furthest. So in r²SCAN the crystal would distort at 0 K, but that functional can invent such a mode in a magnetic metal. In our test it gave a stable ferromagnet (hcp Co) a mode of about 250i cm⁻¹ in two codes, where PBEsol has a real one at 266 cm⁻¹.", "The sums over the modes don't count as values, since they need every mode to be real. With every imaginary mode taken as a real one of the same size, the sums over the zone give a mean frequency of 303 cm⁻¹, a zero-point energy of 56.3 meV per atom, and at 298 K an entropy of 24.0 and a heat capacity of 20.3 J/(K·mol of atoms). The lowest gap in the spectrum runs from 315 to 350 cm⁻¹.", "It's calculated as a metal, without LO–TO splitting, so if the real crystal has a gap, the top of each band of modes may be too low.", "The forces are those of its calculated antiferromagnetic order at 0 K.", "The remaining notes are on the crystal's structure and ground state.", "The crystal lies 7 meV per atom above another structure of this formula, one from Alexandria in space group P2_1/c.", "The magnetic order is undecided, since the lowest states are too close to rank with confidence.", "The Ru ions lie on a symmetry axis and, by a rough count from the net moment, may have their d level partly filled. Uniform strains that split it led to no clearly lower state, but no run started from a Jahn–Teller distortion that alternates from ion to ion. So r²SCAN could have missed a gap that needs such a distortion, or an order of the orbitals or charges.", "The ground state leaves out spin–orbit coupling, which is strong on Ru, and can change or remove the moments, and with them the order and any gap."]}, "run_times": {"this_property": ["Our DFT code, r²SCAN single point, 72 runs (spin-polarised): from 16 s (20 atoms, 256 k-points) to 6.0 min (40 atoms, 384 k-points) on 16 vCPUs, summing to 2.3 h.", "phonopy, phonon spectrum and thermal properties from given force constants (10 atoms): 2 s on 4 vCPUs (AMD EPYC).", "phonopy, phonon density of states from given force constants (10 atoms): 2 s on 4 vCPUs (AMD EPYC).", "phonopy, phonon dispersion from given force constants (10 atoms): 2 s on 4 vCPUs (AMD EPYC).", "Together these used 37 vCPU-hours."]}}